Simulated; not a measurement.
{"subject": "Diffusion of V along the Σ3 (112)[1-10] symmetric tilt boundary of Mo (bcc)", "series": ["Solutes and the host's own atoms diffusing along the Σ3 (112)[1-10] symmetric tilt boundary of Mo (bcc), in which the moving element changes", "Diffusion of V along grain boundaries of Mo (bcc), in which the boundary changes", "Diffusion of V along the Σ3 (112)[1-10] symmetric tilt boundary of metals, in which the host changes"], "method": "Plane-wave PAW r²SCAN in our DFT code, at a cutoff of 450 eV, with no spin–orbit coupling, zero-point energy, tunnelling or entropy. The periodic cell has 120 sites and one defect, 8.9 Å from its images. Its size is fixed, as are the atoms at its second boundary, 12.9 Å away. The perfect crystal's cell has 128 sites, and meshes that are about as dense. A learned potential proposed the defect's forms and the hops between them, some of several atoms at once, within about 4.5 Å of the boundary. An optimiser of ours then relaxed on r²SCAN's forces the forms that might be lowest, and the forms and saddles of the lowest routes, aiming at 0.03 eV/Å, on 6 k-points and with a Gaussian smearing of 0.25 eV. It passed by those of the host's hops that the potential, corrected by the case's DFT results, put about 0.3 eV or more under their route's top. Hops in which atoms pass from site to site in a ring round the cell were left out. Each relaxed hop was traced from end to end, in steps that move no atom by more than about 1 Å, so a short one may have no points but its ends and its top. No frequencies were calculated. Each energy is a single point on 30 k-points, with a search for lower electronic states, extrapolated from a smearing of 0.15 eV. There the program solves a few k-points and interpolates to the rest, and the search's trials take a coarser mesh. The other methods are such single points on r²SCAN's deciding structures, on 30 k-points, scaled to their own volume of Mo: PBEsol (360 eV, lengths × 0.9932) and RPBE (360 eV, lengths × 1.008). Lengths, charges and moments are r²SCAN's. A route is a chain of hops that carries V on without end, at least partly along the named direction, and its migration barrier is its highest point over that defect's lowest form. A guest and its vacancy or extra atom travel together, within about half the cell's width, so routes on which they part are left out. Each activation energy counts from the lowest state in its own cell, so where the boundary binds the mover it can have a higher one than the crystal and still carry more. An activation energy adds the cost of forming that defect from the lowest state of V in the same cell, with the host's atoms taken from or given to the perfect crystal.", "known_errors": "In random cases without a gap, a second search, twice as hard and on another potential, changed the easiest direction's value by 0.03 eV on average (2% of the mean value), and by over 0.1 eV in 4 of 32, and the other direction's by 0.02 eV on average (1% of the mean value), and by over 0.1 eV in 3 of 32. In tests, mostly of metals' grain boundaries, a new search in a cell of about twice the area changed the easiest direction's value by 0.15 eV on average (8% of the mean value), and by over 0.1 eV in 7 of 12, and the other direction's by 0.13 eV on average (6% of the mean value), and by over 0.1 eV in 3 of 11. One ordered boundary or interface at 0 K isn't a real one, which is more disordered and has many routes.", "lab_check": "This sort missed its lab check, of activation energies in metals. Differences between guests in one metal were off by 0.41 eV, or 148% of their measured size. Differences between metals' self-diffusion were off by 0.50 eV, or 54% of their measured size. Most guests' measurements are of the triple product, which includes segregation, and were compared with the route's top over the guest in the perfect crystal. The median of three of our higher-energy boundaries stood for a polycrystal. Each was taken in its easiest direction, though a real polycrystal needs the harder ones too.", "clean_boundary": {"method": "r²SCAN", "crystal": "bcc", "sigma": 3, "disorientation_deg": 60.0, "energy_J_m2": 0.627, "excess_volume_A": 0.07, "work_of_separation_J_m2": 5.64, "roomiest_hole_radius_A": 1.95, "roomiest_hole_radius_in_the_bulk_A": 1.76, "repeat_in_coincidence_cells": 1, "found_by": "A search of 3,682 trials on interatomic potentials, ranked by the learned PET-MAD, varied the grains' slide, the boundary's number of atoms and its repeat, at the crystal's composition. r²SCAN relaxed the lowest candidates, and this is the lowest of those that ended soundly, or the simplest that ties with it."}, "in_the_perfect_crystal": [{"defect": "V on a site", "searched": {"PET-MAD": {"starts": 5, "forms": 1}, "r²SCAN": {"forms": 1}}, "forms": [{"form": "A", "V": {"neighbours_A": {"Mo": [2.71, 2.71, 2.71, 2.71, 2.71, 2.71, 2.71, 2.71, 3.14, 3.14, 3.14, 3.14, 3.14, 3.14]}, "next_atom_beyond_those_A": 4.45, "Voronoi_volume_A3": 15.4, "from_the_nearest_Mo_site_A": 0.0, "Bader_charge_e": 0.74, "moment_muB": 0.0}, "over_the_lowest_form_eV": {"r²SCAN": 0.0}}], "lowest_form_over_the_lowest_state_of_V_here_eV": {"r²SCAN": 0.0, "PBEsol": 0.0, "RPBE": 0.0}}, {"defect": "V in place of Mo, with one Mo vacancy", "searched": {"PET-MAD": {"starts": 25, "forms": 7, "paths": 17}, "r²SCAN": {"forms": 7, "paths": 2, "further_tops_looked_at": 2}}, "forms": [{"form": "A", "V": {"neighbours_A": {"Mo": [2.71, 2.71, 2.71, 2.71, 2.71, 2.71, 2.71, 2.71, 3.14, 3.14, 3.14, 3.14, 3.14, 3.14]}, "next_atom_beyond_those_A": 4.45, "Voronoi_volume_A3": 15.4, "from_the_nearest_Mo_site_A": 0.0, "Bader_charge_e": 0.74, "moment_muB": 0.0}, "emptiest_Mo_site_before_it_was_emptied": {"neighbours_A": {"Mo": [2.73, 2.73, 2.73, 2.73, 2.73, 2.73, 2.73, 2.73, 3.15, 3.15, 3.15, 3.15, 3.15, 3.15]}, "next_atom_beyond_those_A": 4.46, "Voronoi_volume_A3": 15.6}, "nearest_atom_to_that_site_now_A": 2.71, "V_to_that_A": 7.04, "over_the_lowest_form_eV": {"r²SCAN": 0.0}}, {"form": "B", "V": {"neighbours_A": {"Mo": [2.71, 2.71, 2.71, 2.71, 2.71, 2.71, 2.71, 2.73, 3.13, 3.13, 3.13, 3.13, 3.13, 3.15]}, "next_atom_beyond_those_A": 4.45, "Voronoi_volume_A3": 15.4, "from_the_nearest_Mo_site_A": 0.0, "Bader_charge_e": 0.74, "moment_muB": 0.0}, "emptiest_Mo_site_before_it_was_emptied": {"neighbours_A": {"Mo": [2.73, 2.73, 2.73, 2.73, 2.73, 2.73, 2.73, 2.73, 3.15, 3.15, 3.15, 3.15, 3.15, 3.15]}, "next_atom_beyond_those_A": 4.46, "Voronoi_volume_A3": 15.6}, "nearest_atom_to_that_site_now_A": 2.71, "V_to_that_A": 5.23, "over_the_lowest_form_eV": {"r²SCAN": 0.01}}, {"form": "C", "V": {"neighbours_A": {"Mo": [2.71, 2.71, 2.71, 2.71, 2.71, 2.71, 2.71, 2.71, 3.13, 3.13, 3.13, 3.13, 3.14, 3.14]}, "next_atom_beyond_those_A": 4.45, "Voronoi_volume_A3": 15.4, "from_the_nearest_Mo_site_A": 0.0, "Bader_charge_e": 0.75, "moment_muB": 0.0}, "emptiest_Mo_site_before_it_was_emptied": {"neighbours_A": {"Mo": [2.73, 2.73, 2.73, 2.73, 2.73, 2.73, 2.73, 2.73, 3.15, 3.15, 3.15, 3.15, 3.15, 3.15]}, "next_atom_beyond_those_A": 4.46, "Voronoi_volume_A3": 15.6}, "nearest_atom_to_that_site_now_A": 2.71, "V_to_that_A": 4.45, "over_the_lowest_form_eV": {"r²SCAN": 0.04}}, {"form": "D", "V": {"neighbours_A": {"Mo": [2.7, 2.7, 2.7, 2.7, 2.7, 2.7, 2.72, 3.12, 3.12, 3.12, 3.14, 3.14, 3.14]}, "next_atom_beyond_those_A": 4.44, "Voronoi_volume_A3": 16.8, "from_the_nearest_Mo_site_A": 0.0, "Bader_charge_e": 0.75, "moment_muB": 0.0}, "emptiest_Mo_site_before_it_was_emptied": {"neighbours_A": {"Mo": [2.73, 2.73, 2.73, 2.73, 2.73, 2.73, 2.73, 2.73, 3.15, 3.15, 3.15, 3.15, 3.15, 3.15]}, "next_atom_beyond_those_A": 4.46, "Voronoi_volume_A3": 15.6}, "nearest_atom_to_that_site_now_A": 2.69, "V_to_that_A": 2.73, "over_the_lowest_form_eV": {"r²SCAN": 0.18}}], "lowest_form_over_the_lowest_state_of_V_here_eV": {"r²SCAN": 3.07, "PBEsol": 2.99, "RPBE": 2.77}, "main_hops": [{"hop": 1, "between_forms": ["D", "one that isn't listed"], "atoms_that_move_A": [["Mo", 2.67]], "Mo_at_the_top": {"neighbours_A": {"Mo": [2.62, 2.63, 2.68, 2.72, 2.73], "V": [2.68]}, "next_atom_beyond_those_A": 3.17, "Voronoi_volume_A3": 19.2, "Bader_charge_e": 0.06, "moment_muB": -0.0}, "top_over_the_lowest_form_eV": {"r²SCAN": 1.44}}, {"hop": 2, "between_forms": ["D", "D"], "atoms_that_move_A": [["V", 2.73]], "V_at_the_top": {"neighbours_A": {"Mo": [2.64, 2.64, 2.64, 2.65, 2.65, 2.65]}, "next_atom_beyond_those_A": 3.37, "Voronoi_volume_A3": 19.1, "Bader_charge_e": 0.76, "moment_muB": 0.6}, "top_over_its_two_ends_eV": {"r²SCAN": [1.33, 1.33]}, "top_over_the_lowest_form_eV": {"r²SCAN": 1.51}}], "lowest_route_in_any_direction": {"hops_in_a_repeat": 5, "repeat_A": 2.74, "highest_hop": 2, "migration_barrier_eV": {"r²SCAN": 1.51, "PBEsol": 1.41, "RPBE": 1.32}}}, {"defect": "V as an interstitial, or on a site beside an interstitial Mo atom", "not_calculated": "The learned potential put this defect's forms, and any routes that it found, over 1 eV above another's."}], "at_the_boundary": [{"defect": "V on a site", "searched": {"PET-MAD": {"starts": 20, "forms": 4}, "r²SCAN": {"forms": 4}}, "forms": [{"form": "A", "V": {"height_A": 3.9, "neighbours_A": {"Mo": [2.67, 2.71, 2.71, 2.71, 2.72, 2.72, 2.72, 2.72, 3.1, 3.13, 3.13, 3.13, 3.13, 3.14]}, "next_atom_beyond_those_A": 4.43, "Voronoi_volume_A3": 15.3, "from_the_nearest_Mo_site_A": 0.01, "Bader_charge_e": 0.75, "moment_muB": 0.0}, "over_the_lowest_form_eV": {"r²SCAN": 0.0}}, {"form": "B", "V": {"height_A": 2.62, "neighbours_A": {"Mo": [2.69, 2.69, 2.7, 2.71, 2.72, 2.72, 2.72, 2.76, 3.12, 3.12, 3.13, 3.13, 3.14, 3.17]}, "next_atom_beyond_those_A": 4.42, "Voronoi_volume_A3": 15.4, "from_the_nearest_Mo_site_A": 0.02, "Bader_charge_e": 0.74, "moment_muB": 0.0}, "over_the_lowest_form_eV": {"r²SCAN": 0.06}}], "lowest_form_over_the_lowest_state_of_V_here_eV": {"r²SCAN": 0.0, "PBEsol": 0.0, "RPBE": 0.0}}, {"defect": "V in place of Mo, with one Mo vacancy", "searched": {"PET-MAD": {"starts": 111, "forms": 93, "paths": 211}, "r²SCAN": {"forms": 25, "paths": 12, "further_tops_looked_at": 5}}, "forms": [{"form": "A", "V": {"height_A": 3.87, "neighbours_A": {"Mo": [2.65, 2.7, 2.71, 2.71, 2.72, 2.72, 2.72, 2.75, 3.12, 3.14, 3.14, 3.14, 3.14, 3.14]}, "next_atom_beyond_those_A": 4.39, "Voronoi_volume_A3": 15.3, "from_the_nearest_Mo_site_A": 0.02, "Bader_charge_e": 0.75, "moment_muB": 0.0}, "emptiest_Mo_site_before_it_was_emptied": {"height_A": 1.36, "neighbours_A": {"Mo": [2.69, 2.71, 2.71, 2.72, 2.73, 2.73, 2.77, 2.77, 3.13, 3.14, 3.14, 3.17, 3.17]}, "next_atom_beyond_those_A": 3.85, "Voronoi_volume_A3": 15.9}, "nearest_atom_to_that_site_now_A": 2.56, "V_to_that_A": 5.21, "over_the_lowest_form_eV": {"r²SCAN": 0.0}}, {"form": "B", "V": {"height_A": 2.59, "neighbours_A": {"Mo": [2.68, 2.69, 2.71, 2.71, 2.71, 2.72, 2.73, 2.73, 3.13, 3.13, 3.13, 3.14, 3.15, 3.17]}, "next_atom_beyond_those_A": 4.44, "Voronoi_volume_A3": 15.3, "from_the_nearest_Mo_site_A": 0.02, "Bader_charge_e": 0.74, "moment_muB": 0.0}, "emptiest_Mo_site_before_it_was_emptied": {"height_A": 1.36, "neighbours_A": {"Mo": [2.69, 2.71, 2.71, 2.72, 2.73, 2.73, 2.77, 2.77, 3.13, 3.14, 3.14, 3.17, 3.17]}, "next_atom_beyond_those_A": 3.85, "Voronoi_volume_A3": 15.9}, "nearest_atom_to_that_site_now_A": 2.58, "V_to_that_A": 4.89, "over_the_lowest_form_eV": {"r²SCAN": 0.03}}, {"form": "C", "V": {"height_A": 2.6, "neighbours_A": {"Mo": [2.69, 2.69, 2.7, 2.71, 2.72, 2.74, 2.74, 2.76, 3.1, 3.13, 3.13, 3.13, 3.14, 3.16]}, "next_atom_beyond_those_A": 4.42, "Voronoi_volume_A3": 15.4, "from_the_nearest_Mo_site_A": 0.02, "Bader_charge_e": 0.75, "moment_muB": 0.0}, "emptiest_Mo_site_before_it_was_emptied": {"height_A": 1.36, "neighbours_A": {"Mo": [2.69, 2.71, 2.71, 2.72, 2.73, 2.73, 2.77, 2.77, 3.13, 3.14, 3.14, 3.17, 3.17]}, "next_atom_beyond_those_A": 3.85, "Voronoi_volume_A3": 15.9}, "nearest_atom_to_that_site_now_A": 2.58, "V_to_that_A": 4.62, "over_the_lowest_form_eV": {"r²SCAN": 0.06}}, {"form": "D", "V": {"height_A": 1.42, "neighbours_A": {"Mo": [2.61, 2.66, 2.67, 2.7, 2.72, 2.75, 2.79, 2.79, 3.05, 3.11, 3.12, 3.16, 3.16]}, "next_atom_beyond_those_A": 3.87, "Voronoi_volume_A3": 15.5, "from_the_nearest_Mo_site_A": 0.06, "Bader_charge_e": 0.71, "moment_muB": 0.0}, "emptiest_Mo_site_before_it_was_emptied": {"height_A": 1.36, "neighbours_A": {"Mo": [2.69, 2.71, 2.71, 2.72, 2.73, 2.73, 2.77, 2.77, 3.13, 3.14, 3.14, 3.17, 3.17]}, "next_atom_beyond_those_A": 3.85, "Voronoi_volume_A3": 15.9}, "nearest_atom_to_that_site_now_A": 2.56, "V_to_that_A": 4.45, "over_the_lowest_form_eV": {"r²SCAN": 0.08}}, {"form": "E", "V": {"height_A": 1.36, "neighbours_A": {"Mo": [2.64, 2.67, 2.68, 2.69, 2.71, 2.72, 2.78, 2.78, 3.09, 3.11, 3.12, 3.16, 3.16]}, "next_atom_beyond_those_A": 3.83, "Voronoi_volume_A3": 15.5, "from_the_nearest_Mo_site_A": 0.01, "Bader_charge_e": 0.68, "moment_muB": 0.0}, "emptiest_Mo_site_before_it_was_emptied": {"height_A": 1.36, "neighbours_A": {"Mo": [2.69, 2.71, 2.71, 2.72, 2.73, 2.73, 2.77, 2.77, 3.13, 3.14, 3.14, 3.17, 3.17]}, "next_atom_beyond_those_A": 3.85, "Voronoi_volume_A3": 15.9}, "nearest_atom_to_that_site_now_A": 2.56, "V_to_that_A": 3.86, "over_the_lowest_form_eV": {"r²SCAN": 0.11}}, {"form": "F", "V": {"height_A": 2.6, "neighbours_A": {"Mo": [2.67, 2.69, 2.7, 2.7, 2.72, 2.72, 2.74, 3.1, 3.11, 3.12, 3.14, 3.15, 3.15]}, "next_atom_beyond_those_A": 4.39, "Voronoi_volume_A3": 16.9, "from_the_nearest_Mo_site_A": 0.02, "Bader_charge_e": 0.74, "moment_muB": 0.0}, "emptiest_Mo_site_before_it_was_emptied": {"height_A": 1.36, "neighbours_A": {"Mo": [2.69, 2.71, 2.71, 2.72, 2.73, 2.73, 2.77, 2.77, 3.13, 3.14, 3.14, 3.17, 3.17]}, "next_atom_beyond_those_A": 3.85, "Voronoi_volume_A3": 15.9}, "nearest_atom_to_that_site_now_A": 2.56, "V_to_that_A": 2.69, "over_the_lowest_form_eV": {"r²SCAN": 0.18}}, {"form": "G", "V": {"height_A": 1.39, "neighbours_A": {"Mo": [2.64, 2.64, 2.65, 2.68, 2.75, 2.78, 2.79, 3.03, 3.12, 3.13, 3.15, 3.15]}, "next_atom_beyond_those_A": 3.72, "Voronoi_volume_A3": 17.1, "from_the_nearest_Mo_site_A": 0.08, "Bader_charge_e": 0.71, "moment_muB": 0.0}, "emptiest_Mo_site_before_it_was_emptied": {"height_A": 1.36, "neighbours_A": {"Mo": [2.69, 2.71, 2.71, 2.72, 2.73, 2.73, 2.77, 2.77, 3.13, 3.14, 3.14, 3.17, 3.17]}, "next_atom_beyond_those_A": 3.85, "Voronoi_volume_A3": 15.9}, "nearest_atom_to_that_site_now_A": 2.56, "V_to_that_A": 2.66, "over_the_lowest_form_eV": {"r²SCAN": 0.19}}, {"form": "H", "V": {"height_A": 1.38, "neighbours_A": {"Mo": [2.62, 2.68, 2.69, 2.69, 2.73, 2.75, 2.76, 3.09, 3.09, 3.09, 3.18, 3.18]}, "next_atom_beyond_those_A": 3.75, "Voronoi_volume_A3": 17.2, "from_the_nearest_Mo_site_A": 0.03, "Bader_charge_e": 0.74, "moment_muB": 0.0}, "emptiest_Mo_site_before_it_was_emptied": {"height_A": 1.36, "neighbours_A": {"Mo": [2.69, 2.71, 2.71, 2.72, 2.73, 2.73, 2.77, 2.77, 3.13, 3.14, 3.14, 3.17, 3.17]}, "next_atom_beyond_those_A": 3.85, "Voronoi_volume_A3": 15.9}, "nearest_atom_to_that_site_now_A": 2.56, "V_to_that_A": 2.71, "over_the_lowest_form_eV": {"r²SCAN": 0.21}}, {"form": "I", "V": {"height_A": 1.4, "neighbours_A": {"Mo": [2.64, 2.68, 2.68, 2.69, 2.71, 2.78, 2.83, 3.04, 3.09, 3.11, 3.14, 3.15]}, "next_atom_beyond_those_A": 3.78, "Voronoi_volume_A3": 17.2, "from_the_nearest_Mo_site_A": 0.08, "Bader_charge_e": 0.71, "moment_muB": -0.0}, "emptiest_Mo_site_before_it_was_emptied": {"height_A": 2.61, "neighbours_A": {"Mo": [2.71, 2.71, 2.72, 2.73, 2.73, 2.73, 2.73, 2.76, 3.14, 3.14, 3.14, 3.14, 3.15, 3.19]}, "next_atom_beyond_those_A": 4.44, "Voronoi_volume_A3": 15.6}, "nearest_atom_to_that_site_now_A": 2.65, "V_to_that_A": 2.66, "over_the_lowest_form_eV": {"r²SCAN": 0.68}}], "lowest_form_over_the_lowest_state_of_V_here_eV": {"r²SCAN": 2.73, "PBEsol": 2.71, "RPBE": 2.49}, "main_hops": [{"hop": 1, "between_forms": ["G", "H"], "atoms_that_move_A": [["V", 2.64]], "V_at_the_top": {"height_A": 1.3, "neighbours_A": {"Mo": [2.61, 2.62, 2.63, 2.76, 2.76, 2.79, 3.06, 3.13, 3.14]}, "next_atom_beyond_those_A": 3.63, "Voronoi_volume_A3": 19.0, "Bader_charge_e": 0.74, "moment_muB": 0.82}, "top_over_its_two_ends_eV": {"r²SCAN": [0.94, 0.91]}, "top_over_the_lowest_form_eV": {"r²SCAN": 1.12}}, {"hop": 2, "between_forms": ["one that isn't listed", "one that isn't listed"], "atoms_that_move_A": [["Mo", 2.4]], "Mo_at_the_top": {"height_A": 0.28, "neighbours_A": {"Mo": [2.6, 2.6, 2.78, 2.79, 2.8, 2.99, 3.1, 3.25]}, "next_atom_beyond_those_A": 3.25, "Voronoi_volume_A3": 19.8, "Bader_charge_e": 0.16, "moment_muB": 0.0}, "top_over_the_lowest_form_eV": {"r²SCAN": 1.22}}, {"hop": 3, "between_forms": ["one that isn't listed", "G"], "atoms_that_move_A": [["Mo", 2.67]], "Mo_at_the_top": {"height_A": 1.3, "neighbours_A": {"Mo": [2.63, 2.65, 2.66, 2.78, 2.78, 2.8, 3.07, 3.12, 3.12]}, "next_atom_beyond_those_A": 3.56, "Voronoi_volume_A3": 19.1, "Bader_charge_e": 0.08, "moment_muB": 0.0}, "top_over_the_lowest_form_eV": {"r²SCAN": 1.28}}, {"hop": 4, "between_forms": ["one that isn't listed", "one that isn't listed"], "atoms_that_move_A": [["Mo", 2.66]], "Mo_at_the_top": {"height_A": 1.3, "neighbours_A": {"Mo": [2.63, 2.64, 2.64, 2.79, 2.79, 2.79, 3.1, 3.1], "V": [3.1]}, "next_atom_beyond_those_A": 3.56, "Voronoi_volume_A3": 19.1, "Bader_charge_e": 0.05, "moment_muB": -0.0}, "top_over_the_lowest_form_eV": {"r²SCAN": 1.3}}, {"hop": 5, "between_forms": ["E", "H"], "atoms_that_move_A": [["Mo", 2.41]], "Mo_at_the_top": {"height_A": 0.33, "neighbours_A": {"Mo": [2.6, 2.6, 2.76, 2.76, 2.79, 3.1, 3.22, 3.22], "V": [3.03]}, "next_atom_beyond_those_A": 3.36, "Voronoi_volume_A3": 19.7, "Bader_charge_e": 0.12, "moment_muB": -0.0}, "top_over_its_two_ends_eV": {"r²SCAN": [1.19, 1.08]}, "top_over_the_lowest_form_eV": {"r²SCAN": 1.3}}, {"hop": 6, "between_forms": ["F", "I"], "atoms_that_move_A": [["V", 2.64]], "V_at_the_top": {"height_A": 1.79, "neighbours_A": {"Mo": [2.6, 2.64, 2.65, 2.7, 2.71, 2.71]}, "next_atom_beyond_those_A": 3.14, "Voronoi_volume_A3": 18.9, "Bader_charge_e": 0.74, "moment_muB": 0.63}, "top_over_its_two_ends_eV": {"r²SCAN": [1.27, 0.77]}, "top_over_the_lowest_form_eV": {"r²SCAN": 1.45}}, {"hop": 7, "between_forms": ["one that isn't listed", "one that isn't listed"], "atoms_that_move_A": [["Mo", 2.64]], "Mo_at_the_top": {"height_A": 1.76, "neighbours_A": {"Mo": [2.65, 2.67, 2.67, 2.71, 2.73, 2.74]}, "next_atom_beyond_those_A": 3.12, "Voronoi_volume_A3": 19.1, "Bader_charge_e": 0.09, "moment_muB": 0.0}, "top_over_the_lowest_form_eV": {"r²SCAN": 1.46}}, {"hop": 8, "between_forms": ["H", "one that isn't listed"], "atoms_that_move_A": [["Mo", 2.6]], "Mo_at_the_top": {"height_A": 2.07, "neighbours_A": {"Mo": [2.62, 2.66, 2.66, 2.72, 2.73], "V": [2.66]}, "next_atom_beyond_those_A": 3.19, "Voronoi_volume_A3": 19.0, "Bader_charge_e": 0.04, "moment_muB": -0.0}, "top_over_the_lowest_form_eV": {"r²SCAN": 1.47}}, {"hop": 9, "between_forms": ["I", "D"], "atoms_that_move_A": [["Mo", 2.63]], "Mo_at_the_top": {"height_A": 1.77, "neighbours_A": {"Mo": [2.65, 2.67, 2.67, 2.7, 2.73, 2.73]}, "next_atom_beyond_those_A": 3.13, "Voronoi_volume_A3": 19.1, "Bader_charge_e": 0.09, "moment_muB": 0.0}, "top_over_its_two_ends_eV": {"r²SCAN": [0.86, 1.45]}, "top_over_the_lowest_form_eV": {"r²SCAN": 1.54}}], "lowest_route_along_[1-10]": {"hops_in_a_repeat": 14, "repeat_A": {"[1-10]": 4.46, "[11-1]": 0.0}, "highest_hop": 9, "migration_barrier_eV": {"r²SCAN": 1.54, "PBEsol": 1.47, "RPBE": 1.38}}, "lowest_route_along_[11-1]": {"hops_in_a_repeat": 7, "repeat_A": {"[1-10]": 0.0, "[11-1]": 2.73}, "highest_hop": 5, "migration_barrier_eV": {"r²SCAN": 1.3, "PBEsol": 1.24, "RPBE": 1.16}}}, {"defect": "V as an interstitial, or on a site beside an interstitial Mo atom", "not_calculated": "The learned potential put this defect's forms, and any routes that it found, over 1 eV above another's."}], "result": {"in the perfect crystal": {"carried_in_r²SCAN_by": "V in place of Mo, with one Mo vacancy", "activation_energy_eV": {"r²SCAN": 4.58, "PBEsol": 4.4, "RPBE": 4.09}}, "along [1-10]": {"carried_in_r²SCAN_by": "V in place of Mo, with one Mo vacancy", "activation_energy_eV": {"r²SCAN": 4.27, "PBEsol": 4.18, "RPBE": 3.86}}, "along [11-1]": {"carried_in_r²SCAN_by": "V in place of Mo, with one Mo vacancy", "activation_energy_eV": {"r²SCAN": 4.02, "PBEsol": 3.95, "RPBE": 3.65}}, "segregation_energy_eV_negative_if_bound": {"r²SCAN": 0.06, "PBEsol": 0.05, "RPBE": 0.05}, "easiest_top_over_the_lowest_state_in_the_perfect_crystal_eV": {"r²SCAN": 4.08, "PBEsol": 4.0, "RPBE": 3.7}, "easiest_direction_less_the_perfect_crystal_eV": {"r²SCAN": -0.56, "PBEsol": -0.45, "RPBE": -0.44}, "agreement": "The methods agree on the sign. In r²SCAN, PBEsol and RPBE the activation energy is lower along the boundary. They span 0.12 eV, or 21% of the largest.", "with_the_segregation_energy_counted": {"about": "That difference plus the segregation energy is the change in the activation energy of the flux of V, while it's dilute and in equilibrium with the perfect crystal. A strongly bound one soon fills its sites, and then gains less.", "easiest_direction_less_the_perfect_crystal_eV": {"r²SCAN": -0.5, "PBEsol": -0.4, "RPBE": -0.39}, "agreement": "The methods agree on the sign. In r²SCAN, PBEsol and RPBE that flux has a lower activation energy along the boundary. They span 0.11 eV, or 22% of the largest."}, "second_code": "On the same structures and the relaxations' k-points, r²SCAN gives the easiest route a migration barrier of 1.31 eV in our DFT code and 1.31 eV in VASP, 0% apart.", "log10_rates": {"about": "The common logarithm of (kT/h) exp(−E/kT), per second, with that activation energy as E. The prefactor is assumed, and entropies and correlation are left out, so it may be off by a few powers of ten.", "at_100_C": {"easiest direction": {"r²SCAN": -41.4, "PBEsol": -40.5, "RPBE": -36.4, "spread": 5.0}, "perfect crystal": {"r²SCAN": -49.0, "PBEsol": -46.5, "RPBE": -42.3, "spread": 6.7}}, "at_400_C": {"easiest direction": {"r²SCAN": -17.0, "PBEsol": -16.4, "RPBE": -14.2, "spread": 2.8}, "perfect crystal": {"r²SCAN": -21.1, "PBEsol": -19.8, "RPBE": -17.5, "spread": 3.6}}}}, "structures": {"of": "V in place of Mo, with one Mo vacancy, at the boundary, relaxed in r²SCAN", "cell_A": [[8.9117, 0.0, 0.0], [4.4559, 8.186, 0.0], [0.0, 0.0, 25.8702]], "boundary_at_z_A": 12.94, "symbols": "Mo Mo Mo Mo Mo Mo Mo Mo Mo Mo Mo Mo Mo Mo Mo Mo Mo Mo Mo Mo Mo Mo Mo Mo Mo Mo Mo Mo Mo Mo Mo Mo Mo Mo Mo Mo Mo Mo Mo Mo Mo Mo Mo Mo Mo Mo Mo Mo Mo Mo Mo Mo Mo Mo Mo Mo Mo Mo Mo Mo Mo Mo Mo Mo Mo Mo Mo Mo Mo Mo Mo Mo Mo Mo Mo Mo Mo Mo Mo Mo Mo Mo Mo Mo Mo Mo Mo Mo Mo Mo Mo Mo Mo Mo Mo Mo Mo Mo Mo Mo Mo Mo Mo Mo Mo Mo Mo Mo Mo Mo Mo Mo Mo Mo Mo Mo Mo Mo V", "lowest_form_A": [[2.23, 0.47, 0.0], [0.0, 2.27, 1.36], [0.0, 2.27, 24.51], [6.68, 0.47, 0.0], [4.46, 2.27, 1.36], [4.46, 2.27, 24.51], [6.68, 3.2, 0.0], [4.46, 5.0, 1.36], [4.46, 5.0, 24.51], [6.68, 5.92, 0.0], [4.46, 7.73, 1.36], [4.46, 7.73, 24.51], [11.14, 3.2, 0.0], [8.91, 5.0, 1.36], [8.91, 5.0, 24.51], [11.14, 5.92, 0.0], [8.91, 7.73, 1.36], [8.91, 7.73, 24.51], [2.23, 1.37, 2.62], [-0.0, 0.46, 3.91], [2.23, 2.28, 5.19], [-0.0, 1.37, 6.5], [2.21, 0.47, 7.78], [2.21, 1.35, 10.32], [-0.01, 0.43, 11.56], [2.22, 2.27, 12.92], [-0.01, 0.46, 14.26], [2.22, 1.36, 15.53], [-0.01, 2.29, 16.81], [2.22, 0.46, 18.09], [-0.0, 1.36, 19.38], [2.22, 2.28, 20.68], [-0.0, 0.45, 21.96], [2.23, 1.37, 23.25], [6.68, 1.37, 2.62], [4.46, 0.45, 3.91], [6.68, 2.28, 5.19], [4.45, 1.36, 6.49], [6.7, 0.47, 7.78], [4.45, 2.28, 9.05], [6.69, 1.36, 10.32], [4.45, 0.5, 11.58], [6.67, 2.27, 12.92], [4.45, 0.45, 14.28], [6.68, 1.36, 15.53], [4.45, 2.28, 16.81], [6.68, 0.46, 18.09], [4.45, 1.36, 19.38], [6.68, 2.27, 20.68], [4.45, 0.45, 21.96], [6.68, 1.37, 23.25], [6.68, 4.1, 2.62], [4.45, 3.18, 3.91], [6.68, 5.0, 5.2], [4.45, 4.1, 6.5], [6.69, 3.19, 7.77], [4.45, 5.02, 9.06], [6.66, 4.09, 10.33], [4.45, 3.24, 11.56], [6.67, 4.99, 12.92], [4.44, 3.18, 14.26], [6.67, 4.09, 15.51], [4.45, 5.01, 16.78], [6.68, 3.19, 18.09], [4.45, 4.1, 19.38], [6.68, 5.0, 20.68], [4.45, 3.18, 21.96], [6.68, 4.1, 23.25], [6.68, 6.83, 2.62], [4.45, 5.9, 3.91], [6.68, 7.73, 5.19], [4.45, 6.83, 6.48], [6.68, 5.92, 7.78], [4.45, 7.72, 9.08], [6.66, 6.8, 10.35], [6.68, 7.72, 12.9], [4.45, 5.92, 14.14], [6.66, 6.82, 15.52], [4.45, 7.73, 16.78], [6.68, 5.92, 18.08], [4.45, 6.82, 19.38], [6.68, 7.73, 20.68], [4.45, 5.91, 21.96], [6.68, 6.83, 23.25], [11.14, 4.1, 2.62], [8.91, 3.18, 3.91], [11.14, 5.0, 5.2], [8.91, 4.08, 6.49], [11.12, 3.19, 7.77], [8.91, 4.99, 9.05], [11.15, 4.08, 10.33], [8.9, 3.15, 11.56], [11.14, 4.99, 12.92], [8.9, 3.21, 14.27], [11.14, 4.1, 15.51], [8.91, 5.02, 16.81], [11.14, 3.19, 18.09], [8.91, 4.1, 19.39], [11.14, 5.0, 20.68], [8.91, 3.18, 21.96], [11.14, 4.1, 23.25], [11.14, 6.83, 2.62], [8.91, 5.91, 3.91], [11.14, 7.73, 5.19], [8.91, 6.82, 6.49], [11.14, 5.92, 7.78], [8.91, 7.73, 9.06], [11.14, 6.8, 10.35], [8.9, 5.9, 11.55], [11.12, 7.72, 12.9], [8.9, 5.92, 14.26], [11.15, 6.82, 15.52], [8.91, 7.74, 16.8], [11.14, 5.92, 18.08], [8.91, 6.82, 19.38], [11.14, 7.73, 20.68], [8.91, 5.91, 21.96], [11.14, 6.83, 23.25], [-0.0, 2.29, 9.06]], "top_of_the_easiest_route_A": [[2.23, 0.47, 0.0], [0.0, 2.27, 1.36], [0.0, 2.27, 24.51], [6.68, 0.47, 0.0], [4.46, 2.27, 1.36], [4.46, 2.27, 24.51], [6.68, 3.2, 0.0], [4.46, 5.0, 1.36], [4.46, 5.0, 24.51], [6.68, 5.92, 0.0], [4.46, 7.73, 1.36], [4.46, 7.73, 24.51], [11.14, 3.2, 0.0], [8.91, 5.0, 1.36], [8.91, 5.0, 24.51], [11.14, 5.92, 0.0], [8.91, 7.73, 1.36], [8.91, 7.73, 24.51], [2.23, 1.37, 2.62], [-0.0, 0.44, 3.91], [2.23, 2.27, 5.2], [-0.0, 1.35, 6.5], [2.22, 0.44, 7.78], [-0.0, 2.27, 9.07], [2.21, 1.33, 10.34], [2.22, 2.24, 12.92], [-0.01, 0.55, 14.27], [2.23, 1.38, 15.53], [-0.0, 2.33, 16.81], [2.22, 0.48, 18.09], [-0.0, 1.37, 19.37], [2.23, 2.29, 20.67], [-0.0, 0.46, 21.96], [2.23, 1.38, 23.25], [6.68, 1.37, 2.62], [4.46, 0.44, 3.91], [6.68, 2.27, 5.2], [4.46, 1.36, 6.5], [6.68, 0.44, 7.78], [4.45, 2.26, 9.06], [6.69, 1.33, 10.34], [4.45, 0.44, 11.59], [6.68, 2.24, 12.92], [4.45, 0.48, 14.3], [6.68, 1.38, 15.53], [4.45, 2.3, 16.82], [6.69, 0.48, 18.09], [4.45, 1.38, 19.38], [6.68, 2.29, 20.67], [4.45, 0.46, 21.96], [6.68, 1.38, 23.25], [6.68, 4.1, 2.62], [4.45, 3.17, 3.91], [6.68, 5.0, 5.2], [4.45, 4.09, 6.5], [6.69, 3.17, 7.78], [4.45, 4.99, 9.06], [6.66, 4.07, 10.34], [4.45, 3.22, 11.58], [6.72, 4.91, 12.93], [4.45, 3.2, 14.28], [6.64, 4.13, 15.5], [4.45, 5.04, 16.77], [6.68, 3.21, 18.09], [4.45, 4.12, 19.38], [6.68, 5.01, 20.67], [4.45, 3.18, 21.96], [6.68, 4.11, 23.25], [6.68, 6.83, 2.62], [4.45, 5.9, 3.92], [6.68, 7.72, 5.2], [4.46, 6.82, 6.49], [6.68, 5.91, 7.79], [4.45, 7.7, 9.1], [6.62, 6.78, 10.39], [4.45, 6.13, 13.26], [6.68, 7.71, 12.91], [6.66, 6.83, 15.5], [4.45, 7.74, 16.75], [6.68, 5.94, 18.08], [4.45, 6.84, 19.38], [6.68, 7.74, 20.67], [4.45, 5.91, 21.96], [6.68, 6.83, 23.25], [11.14, 4.1, 2.62], [8.91, 3.17, 3.91], [11.14, 5.0, 5.2], [8.91, 4.09, 6.49], [11.13, 3.17, 7.78], [8.91, 5.0, 9.07], [11.16, 4.07, 10.34], [8.91, 3.14, 11.59], [11.09, 4.91, 12.93], [8.9, 3.23, 14.3], [11.18, 4.13, 15.5], [8.91, 5.04, 16.8], [11.14, 3.21, 18.09], [8.91, 4.12, 19.39], [11.14, 5.01, 20.67], [8.91, 3.18, 21.96], [11.14, 4.11, 23.25], [11.14, 6.83, 2.62], [8.91, 5.9, 3.91], [11.14, 7.72, 5.2], [8.91, 6.81, 6.5], [11.14, 5.91, 7.79], [8.91, 7.72, 9.07], [11.2, 6.78, 10.39], [8.91, 5.88, 11.57], [11.13, 7.71, 12.91], [8.91, 5.94, 14.28], [11.16, 6.83, 15.5], [8.91, 7.76, 16.81], [11.14, 5.94, 18.08], [8.91, 6.84, 19.38], [11.14, 7.74, 20.67], [8.91, 5.91, 21.96], [11.14, 6.83, 23.25], [-0.0, 0.46, 11.56]]}, "run_times": ["search for forms and paths on the learned potential PET-MAD, 15 runs (119 to 129 atoms): 2 to 1,446 s each on 8 vCPUs (AMD EPYC, Intel Xeon).", "search for forms and paths on the learned potential PET-MAD, 2 runs (119 to 121 atoms): 453 to 3,329 s each on 16 vCPUs (AMD EPYC, Intel Xeon).", "force constants on the learned potential PET-MAD, from which DFT's optimiser starts, 16 runs (119 to 120 atoms): 25 to 103 s each on 8 vCPUs (AMD EPYC, Intel Xeon).", "r²SCAN relaxations of forms, paths and saddles in our DFT code, 17 runs (119 to 120 atoms): 18 to 179 s each on one H100.", "r²SCAN single point, with a search for lower electronic states, in our DFT code, 27 runs (119 to 128 atoms): 25 to 53 s each on one H100.", "PBEsol stresses of the perfect crystal, for its lattice, in our DFT code (1 atoms): 5 s on 16 vCPUs (AMD EPYC).", "PBEsol single point, with a search for lower electronic states, in our DFT code, 12 runs (119 to 128 atoms): 21 to 34 s each on one H100.", "RPBE stresses of the perfect crystal, for its lattice, in our DFT code (1 atoms): 4 s on 16 vCPUs (AMD EPYC).", "RPBE single point, with a search for lower electronic states, in our DFT code, 12 runs (119 to 128 atoms): 19 to 30 s each on one H100.", "r²SCAN single point, with a search for lower electronic states, in our DFT code (120 atoms): 39 s on one H200.", "r²SCAN relaxations of forms, paths and saddles in our DFT code, 9 runs (127 to 128 atoms): 528 to 2,427 s each on 16 vCPUs (AMD EPYC 9755, Intel Xeon 6975P-C, Intel Xeon Platinum 8259CL).", "r²SCAN single point, with a search for lower electronic states, in our DFT code (128 atoms): 265 s on 16 vCPUs (AMD EPYC).", "PBEsol single point, with a search for lower electronic states, in our DFT code (128 atoms): 26 s on one H200.", "RPBE single point, with a search for lower electronic states, in our DFT code (128 atoms): 15 s on one H200."]}